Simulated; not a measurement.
{"formula": "Cu6VWSe8", "space_group": "F-43m", "property": "orbital make-up of the electronic states", "method": {"name": "r²SCAN, with Löwdin's projections of the states", "program": "our DFT code", "known_error": "In our tests on 61 crystals, our DFT code and VASP agreed within 0.05 eV on a centre and 1 point on a share nine times in ten, but another choice of orbitals often changes a share by 10 to 60% of itself, and typically moves a centre by 0.1 eV, or by 0.3 for an early metal's d and 0.7 for a metal's p."}, "notes": ["Our DFT code projects the states on free atoms' orbitals, made orthogonal by Löwdin's method, and our own script averages over energy, so counts and shares are approximate.", "A shell's centre is the mean energy of the middle 80% of its filled states, over all its element's atoms, and its marks are the means around their 10% and 90% points. Its count includes its share of the bonds, so a formally empty shell has one too.", "The shares of the highest filled and the lowest empty state are means over any states that are degenerate with them. Those within 0.3 eV can differ, since a flatter band nearby can outweigh that state.", "The rest of the states lies in shells that aren't named, such as most elements' outer s, or in no orbital, as between the atoms. Most metals' empty p shells aren't projected on, so their neighbours' counts and shares take in part of that weight.", "These states are calculated without spin–orbit coupling, which would split Se 4p and W 5d.", "The remaining notes are on the crystal's structure and ground state.", "r²SCAN can choose the wrong magnetic order, or give one to a crystal that really has none."], "caution": "The crystal's structure or ground state is in some doubt; see the notes after the results.", "values": {"filled_shells": {"Cu 3d": {"electrons_per_atom": 9.7, "centre_eV": -3.38, "lower_mark_eV": -4.9, "upper_mark_eV": -2.1}, "V 3d": {"electrons_per_atom": 3.9, "centre_eV": -2.74, "lower_mark_eV": -6.0, "upper_mark_eV": -0.4}, "W 5d": {"electrons_per_atom": 5.0, "centre_eV": -4.81, "lower_mark_eV": null, "upper_mark_eV": -2.4}, "Se 4p": {"electrons_per_atom": 4.6, "centre_eV": -4.42, "lower_mark_eV": -6.5, "upper_mark_eV": -1.7}}, "shares_within_0.3_eV_of_the_valence_band_top_percent": {"V 3d": 55, "Se 4p": 23, "Cu 3d": 12, "W 5d": 5, "the rest": 4}, "shares_within_0.3_eV_of_the_conduction_band_bottom_percent": {"W 5d": 32, "Se 4p": 29, "V 3d": 21, "Cu 3d": 13, "the rest": 6}, "shares_of_the_highest_filled_state_percent": {"V 3d": 55, "Se 4p": 28, "Cu 3d": 11, "W 5d": 1, "the rest": 4}, "shares_of_the_lowest_empty_state_percent": {"W 5d": 46, "Se 4p": 28, "Cu 3d": 15, "V 3d": 3, "the rest": 8}, "other_spins_edge_below_the_valence_band_top_eV": 0.99, "other_spins_edge_above_the_conduction_band_bottom_eV": 0.01, "top_and_bottom_have_opposite_spins": true}, "structure": {"cell": {"a": 11.235}, "sites": [["Cu", "24f", 0.2509, 0, 0], ["V", "4a", 0, 0, 0], ["W", "4b", 0.5, 0.5, 0.5], ["Se", "16e", 0.1226, 0.1226, 0.1226], ["Se", "16e", 0.623, 0.623, 0.623]], "relaxed_in": "r²SCAN", "starting_structure": "a calculated one, made by putting other elements into a structure from the Materials Project or the Crystallography Open Database and relaxing it with the learned potential PET-OMat"}, "ground_state": {"method": "r²SCAN", "program": "our DFT code", "energy_above_hull_meV_per_atom": 25, "magnetic_order": "ferromagnetic", "kind_of_order_is_decided_in_this_method": false}, "notes_on_the_results": {"notes": ["Part of W 5d lies far down, among the s bands, which pull its lower mark down to −8.8 eV, so that isn't given as a value.", "Energies are from the valence-band top, and states are counted down to −12 eV, or −17 for V 3d, W 5d and Se 4p. A shell may have gaps between its marks, so its centre is a mean and needn't be a level. Weight in a distant band can pull a mark far out, and the centre too.", "The remaining notes are on the crystal's structure and ground state.", "A distortion to a lower symmetry strains the crystal by up to 0.9% and shifts atoms by up to 0.03 Å, which is averaged out in the structure that is given.", "The ground state's band edges weren't searched for again with spin–orbit coupling, so its gap with that may be too wide.", "Calculated moments can open a gap as narrow as this crystal's in one that is really a metal, as r²SCAN's do in TaSe₂, though a real gap may also be wider."]}, "run_times": {"this_property": ["Our DFT code, r²SCAN single point with density of states (32 atoms, 48 k-points, 245-point k-mesh for the density of states, spin-polarised): 5.2 min on 16 vCPUs (AMD EPYC)."]}}